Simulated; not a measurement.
{"formula": "CuCr5S8", "space_group": "F-43m", "property": "orbital make-up of the electronic states", "method": {"name": "r²SCAN, with Löwdin's projections of the states", "program": "our DFT code", "known_error": "In our tests on 61 crystals, our DFT code and VASP agreed within 0.05 eV on a centre and 1 point on a share nine times in ten, but another choice of orbitals often changes a share by 10 to 60% of itself, and typically moves a centre by 0.1 eV, or by 0.3 for an early metal's d and 0.7 for a metal's p."}, "notes": ["Our DFT code projects the states on free atoms' orbitals, made orthogonal by Löwdin's method, and our own script averages over energy, so counts and shares are approximate.", "A shell's centre is the mean energy of the middle 80% of its filled states, over all its element's atoms, and its marks are the means around their 10% and 90% points. Its count includes its share of the bonds, so a formally empty shell has one too.", "Energies are from the Fermi level, and states are counted down to −12 eV, or −17 for Cr 3d and S 3p. A shell may have gaps between its marks, so its centre is a mean and needn't be a level. Weight in a distant band can pull a mark far out, and the centre too.", "Densities of states are of both spins, and are converged to about 5%, except beside narrow peaks and in dips. Those at the Fermi level are averaged over about 0.1 eV, so beside a steep edge they take in its tail.", "The rest of the states lies in shells that aren't named, such as most elements' outer s, or in no orbital, as between the atoms. Most metals' empty p shells aren't projected on, so their neighbours' counts and shares take in part of that weight.", "The remaining notes are on the crystal's structure and ground state.", "Without a U, r²SCAN can turn an insulating sulfide or selenide with moments into a metal, as r²SCAN did GaV₄S₈ in our tests, though most such metals had no gap in HSE06 either.", "r²SCAN can give a metal moments that are too large, or that the real one lacks, and can choose the wrong order.", "r²SCAN's large moments on Cr made several metals' volumes over 5% too large in our tests."], "caution": "The crystal's structure or ground state is in some doubt; see the notes after the results.", "values": {"filled_shells": {"Cu 3d": {"electrons_per_atom": 9.6, "centre_eV": -2.19, "lower_mark_eV": -4.0, "upper_mark_eV": -0.9}, "Cr 3d": {"electrons_per_atom": 4.7, "centre_eV": -2.55, "lower_mark_eV": -5.7, "upper_mark_eV": -1.0}, "S 3p": {"electrons_per_atom": 4.7, "centre_eV": -3.69, "lower_mark_eV": -5.6, "upper_mark_eV": -1.4}}, "states_at_the_fermi_level_per_eV_per_atom": 0.35, "mean_states_per_eV_per_atom_in_ranges_from_the_fermi_level": {"−1.5 to 0 eV": 0.59, "−0.3 to 0 eV": 0.24, "0 to 0.3 eV": 0.35, "0 to 1.5 eV": 0.16}, "shares_at_the_fermi_level_percent": {"Cr 3d": 55, "S 3p": 36, "Cu 3d": 3, "the rest": 7}, "states_at_the_fermi_level_per_eV_per_atom_of_its_element": {"Cu 3d": 0.13, "Cr 3d": 0.53, "S 3p": 0.22}}, "structure": {"cell": {"a": 9.95}, "sites": [["Cu", "4a", 0, 0, 0], ["Cr", "4c", 0.25, 0.25, 0.25], ["Cr", "16e", 0.6277, 0.6277, 0.6277], ["S", "16e", 0.3841, 0.3841, 0.3841], ["S", "16e", 0.8673, 0.8673, 0.8673]], "relaxed_in": "r²SCAN", "starting_structure": "a calculated one, made by putting other elements into a structure from the Materials Project or the Crystallography Open Database and relaxing it with the learned potential PET-OMat"}, "ground_state": {"method": "r²SCAN", "program": "our DFT code", "energy_above_hull_meV_per_atom": 15, "magnetic_order": "ferromagnetic"}, "notes_on_the_results": {"notes": ["Within 1.5 eV of the Fermi level the density of states, per eV and atom and averaged over about 0.1 eV, is highest (1.55) at the lower end of that range. Unaveraged, it is under 0.002, as in a gap or a very light band, from about +0.61 to +0.96 eV.", "The remaining notes are on the crystal's structure and ground state.", "The Cr ions lie on a symmetry axis and, by a rough count from the net moment, may have their d level partly filled, and no run started from a Jahn–Teller distortion that alternates from ion to ion. So r²SCAN could have missed a gap that needs such a distortion, or an order of the orbitals or charges.", "The ground state's Fermi level lies about 0.6 eV below a gap of about 0.4 eV, with 2 holes between them for every 14 atoms."]}, "run_times": {"this_property": ["Our DFT code, r²SCAN single point with density of states (14 atoms, 6×6×6 k-mesh, 12×12×12 k-mesh for the density of states, spin-polarised): 47 s on 16 vCPUs (AMD EPYC)."]}}